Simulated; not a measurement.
{"formula": "MgIrPtIn", "space_group": "F-43m", "property": "plasma frequency and Fermi velocity", "method": {"name": "r²SCAN", "program": "The DFT code and BoltzTraP2 26.3.1", "known_error": "In our tests on 28 metals, its plasma frequencies missed the measured ones by 13% in the median and were mostly too high, most of all in the magnets Fe and FeSn, at 1.7 and 2.6 times the measured."}, "notes": ["BoltzTraP2 interpolated the bands from 120 irreducible k-points. The sums over the Fermi surface are at 300 K, without spin–orbit coupling. The plasma frequency is Drude's, unscreened. All electrons are taken to have one mean free path λ, which isn't calculated. Correlations that make electrons heavier are left out."], "structure": {"cell": {"a": 6.366}, "sites": [["Mg", "4a", 0, 0, 0], ["Ir", "4c", 0.25, 0.25, 0.25], ["Pt", "4d", 0.75, 0.75, 0.75], ["In", "4b", 0.5, 0.5, 0.5]], "relaxed_in": "r²SCAN", "starting_structure": "a calculated one from the Alexandria database"}, "values": {"plasma_frequency_eV": 5.57, "rms_fermi_velocity_1e5_m_per_s": 6.21, "resistivity_times_mean_free_path_1e-16_ohm_m2": 12.5}, "ground_state": {"method": "r²SCAN", "program": "dft", "energy_above_hull_meV_per_atom": 75, "magnetic_order": "none"}, "notes_on_the_results": {"notes": ["On their own k-mesh, these sums have 0.50 states per eV and atom at the Fermi level."]}, "run_times": {"this_property": ["r²SCAN single point with band energies, 3 runs (4 atoms, 9×9×9 k-mesh): from 9 s (bands at 120 k-points) to 13 s (bands at 320 k-points) on 4 vCPUs, summing to 35 s.", "BoltzTraP2, band interpolation and Boltzmann transport, 2 runs (4 atoms, 5 bands): 9 s (47 irreducible k-points) and 9 s (120 irreducible k-points) on 4 vCPUs (AMD EPYC).", "Together these used 3.5 vCPU-minutes."]}}